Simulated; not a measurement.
{"formula": "In4As3P", "space_group": "Pmm2", "property": "point defect", "of": {"defect": "As on P's site"}, "method": {"name": "DD-RSH-CAM supercell at one k-point, with the atoms held where r²SCAN+rVV10 left them after a search in PBEsol, and corrected for its size", "program": "VASP 6.6.1, with our DFT code for the band gap and the permittivities, and pydefect 0.10.1 for the correction", "known_error": "This sort of defect wasn't checked systematically, but donors' levels deeper than 0.1 eV were 0.4 eV from measured ones on average, and anion vacancies' 0.2 eV."}, "notes": ["Those differ slightly, which adds to the error of any difference between the runs, and can by itself fail a check.", "An electron that might trap itself beside it wasn't sought. Only the nearest neighbours are listed, so longer bonds may be left out."], "caution": "Some of these results are doubtful; see the notes after them.", "values": {"host_band_gap_eV": 0.7, "stable_charges": [0], "transition_levels": []}, "structure": {"cell": {"a": 4.264, "b": 8.531, "c": 6.032}, "sites": [["In", "1a", 0, 0, 0], ["In", "1b", 0, 0.5, 0.0151], ["In", "2h", 0.5, 0.2559, 0.4998], ["As", "1c", 0.5, 0, 0.2544], ["As", "2g", 0, 0.2536, 0.7538], ["P", "1d", 0.5, 0.5, 0.2532]], "relaxed_in": "r²SCAN+rVV10", "starting_structure": "a calculated one from the Materials Project"}, "ground_state": {"method": "r²SCAN+rVV10", "program": "our DFT code", "energy_above_hull_meV_per_atom": 2, "magnetic_order": "none"}, "notes_on_the_results": {"notes": ["Charges from +2 to −2 were calculated, in a supercell of 48 atoms whose images lie 10.4 Å apart. There, at one mean-value k-point, away from Γ, VASP relaxed 15 defect structures with PBEsol, and then, with r²SCAN+rVV10, the best at each charge that the defect held. A relaxation stops, often at its first step in the second functional, once it is predicted to gain under 4 meV more in the first or 8 meV in the second, and that gain is counted. One that runs out of steps may have up to 50 meV left. The size correction (after Kumagai and Oba) uses a static permittivity of 13.7 to 14.4 by axis, from our DFT code's perturbation theory with r²SCAN. That functional gives this crystal a direct gap of only 0.36 eV, so the permittivity is a rough one, from a coarse k-mesh that avoids the points of high symmetry.", "VASP then ran DD-RSH-CAM on one of the defect's structures and on the perfect cell, with the atoms held. Those are the states that were stable in r²SCAN or might become so, and the hybrid hasn't tested any other charge. The valence-band top is the perfect cell's highest level, moved by r²SCAN's step from its k-point to the true top, and the gap of 0.7 eV is DD-RSH-CAM's by our DFT code. DD-RSH-CAM's share of exact exchange falls from 100% at short range to 8% at long range, which is the inverse of the crystal's electronic permittivity, and is half way between at 0.4 Å.", "The defect is neutral at every Fermi level, with no level found in the gap. No positive state was found to be stable in the gap. No negative state was found to be stable in the gap.", "Counting from the valence-band top, the study from r²SCAN+rVV10's energies, in HSE06's gap of 0.6 eV, has no level in the gap.", "At a charge of 0, it has 4 In at 2.63 Å, where P had 4 In at 2.56 Å.", "The remaining notes are on the crystal's structure and ground state.", "In r²SCAN+rVV10, a gap as narrow as this crystal's is often half the real one, or less."]}, "run_times": {"this_property": ["Our DFT code, r²SCAN DFPT permittivity and Born charges with their ground state (8 atoms, 180 k-points, further k-points of its own for the field's response): 1.7 min on 16 vCPUs (Intel Xeon).", "Our DFT code, RPA@r²SCAN dielectric matrix at one q-point with its ground state (8 atoms, 4 k-points, 915 empty bands, 150 eV screening cutoff): 20 s on 16 vCPUs (AMD EPYC).", "Our DFT code, DD-RSH-CAM single point (8 atoms, 108 k-points): 68 s on 16 vCPUs (AMD EPYC).", "Our DFT code, DD-RSH-CAM's screened stand-in single point with band energies (8 atoms, 108 k-points, bands at 3 k-points): 2.6 min on 16 vCPUs (AMD EPYC).", "Our DFT code, r²SCAN single point, 2 runs (8 atoms): 10 s (54 k-points) and 20 s (180 k-points) on 4 vCPUs (AMD EPYC).", "Our DFT code, r²SCAN single point with band energies (8 atoms, 108 k-points, bands at 135 k-points): 10 s on 16 vCPUs (AMD EPYC).", "Our DFT code, r²SCAN single point with band energies, 3 runs (8 atoms, 108 k-points): from 10 s (bands at 4 k-points) to 14 s (bands at 17 k-points) on 4 vCPUs (AMD EPYC), summing to 35 s.", "Our DFT code, HSE06 single point with band energies (8 atoms, 108 k-points, bands at 3 k-points): 2.3 min on 16 vCPUs (AMD EPYC).", "Our DFT code, r²SCAN DFPT permittivity and Born charges with their ground state (8 atoms, 54 k-points): 87 s on 16 vCPUs (AMD EPYC).", "Our DFT code, r²SCAN DFPT Γ-point phonons with their ground state (8 atoms, 54 k-points): 7.7 min on 16 vCPUs (AMD EPYC).", "pydefect, finite-size charge corrections, 14 runs: 2 to 4 s each on 4 vCPUs (AMD EPYC), summing to 39 s.", "Its runs, timed or not, include those on the perfect crystal, and the semilocal search for the defect's structures."]}}